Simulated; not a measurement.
{"formula": "CoAs3", "space_group": "Im-3", "property": "point defect", "of": {"defect": "Co vacancy"}, "method": {"name": "HSE06 supercell at one k-point, with the atoms held where r²SCAN left them after a search in PBEsol, and corrected for its size", "program": "VASP 6.6.1, with our DFT code for the band gap and the permittivities, and pydefect 0.10.1 for the correction"}, "notes": ["Charges from +3 to −3 were calculated, in a supercell of 64 atoms whose images lie 11.6 Å apart. There, at one mean-value k-point, away from Γ, VASP relaxed 19 defect structures with PBEsol, and then, with r²SCAN, the best at each charge that the defect held. A relaxation stops, often at its first step in the second functional, once it is predicted to gain under 4 meV more in the first or 8 meV in the second, and that gain is counted. One that runs out of steps may have up to 50 meV left. The size correction (after Kumagai and Oba) uses a static permittivity of 24, from our DFT code's perturbation theory with r²SCAN. That functional gives this crystal a direct gap of only 0.18 eV, so the permittivity is a rough one, from a coarse k-mesh that avoids the points of high symmetry.", "HSE06 may make the gap of a non-magnetic compound of Co far too wide, as it does pyrite's by over 1 eV, so levels may lie nearer one edge or both than is given."], "caution": "Some of these results are doubtful; see the notes after them.", "values": {"host_band_gap_eV": 0.61}, "structure": {"cell": {"a": 8.2}, "sites": [["Co", "8c", 0.25, 0.25, 0.25], ["As", "24g", 0, 0.1507, 0.3417]], "relaxed_in": "r²SCAN", "starting_structure": "a measured one from the Crystallography Open Database"}, "ground_state": {"method": "r²SCAN", "program": "our DFT code", "energy_above_hull_meV_per_atom": 0, "magnetic_order": "none"}, "notes_on_the_results": {"notes": ["VASP then ran HSE06 on five of the defect's structures and on the perfect cell, with the atoms held. Those are the states that were stable in r²SCAN or might become so, and the hybrid hasn't tested any other charge. The valence-band top is the perfect cell's highest level, moved by r²SCAN's step from its k-point to the true top, and the gap of 0.6 eV is HSE06's by our DFT code.", "A charge of −3 isn't counted, since its last carriers may belong to the host, and stay near the defect only in so small a cell. But it may be a real state of the defect.", "As the Fermi level rises through the gap, the defect's charge seems to go from 0 to −1, then −2, then −3. (0/−1) isn't settled: at a charge of 0, a further hole may well be held like the one before it, but this method can't show by how much. (−1/−2) isn't settled: at a charge of −1, a further hole may well be held like the one before it, but this method can't show by how much. (−2/−3) isn't settled, and came out 0.17 eV above the valence-band top and 0.44 eV below the conduction-band bottom. It isn't known whether the defect can turn positive.", "Counting from the valence-band top, the study from r²SCAN's energies, in the same gap, has (0/−1) not settled; (−1/−2) not settled. Not all of that study's levels are settled.", "At a charge of −2, with one unpaired electron and 40% of the atoms' spin on three Co, its 6 nearest As (at first 2.33 Å away) move by under 0.05 Å on average. At a charge of −3, its 6 nearest As (at first 2.33 Å away) move about 0.05 Å inwards.", "These further numbers aren't settled. By HSE06's own states, at 0, −1, −2 and −3, (0/−1) lies 0.26 eV inside the valence band, and (−1/−2) lies 0.03 eV inside the valence band.", "The study in r²SCAN has these doubts, which the hybrid hasn't tested. Two or more of the vacancy's holes can bond the anions around it in many ways, and the search began from few of those. In our tests on cations' vacancies a wider one lowered some states by over 1 eV, and changed the stable charges of 25 of 38, mostly by adding a positive one low in the gap. So at the charges that hold that many holes the energy may be too high, and a stable charge or a level may be missing or wrong.", "The remaining notes are on the crystal's structure and ground state.", "In r²SCAN, a gap as narrow as this crystal's is often half the real one, or less."], "on_the_method": {"known_error": "This sort of defect wasn't checked systematically, but donors' levels deeper than 0.1 eV were 0.3 eV from measured ones on average, and anion vacancies' 0.5 eV."}}, "run_times": {"this_property": ["Our DFT code, r²SCAN single point (16 atoms, 32 k-points): 14 s on 4 vCPUs (Intel Xeon Platinum 8175M).", "Our DFT code, HSE06 single point with band energies, 2 runs (16 atoms, 4×4×4 k-mesh): 55 s (bands at 2 k-points) and 2.3 min (bands at 1 k-point) on 16 vCPUs.", "Our DFT code, r²SCAN single point with band energies (16 atoms, 4×4×4 k-mesh, bands at 4 k-points): 8 s on 4 vCPUs (Intel Xeon 6975P-C).", "Our DFT code, r²SCAN DFPT permittivity and Born charges with their ground state (16 atoms, 3×3×3 k-mesh): 26 min on 4 vCPUs (Intel Xeon 6975P-C).", "Our DFT code, r²SCAN DFPT Γ-point phonons with their ground state (16 atoms, 3×3×3 k-mesh): 93 min on 4 vCPUs (Intel Xeon Platinum 8124M).", "pydefect, finite-size charge corrections, 27 runs: 2 to 3 s each on 4 vCPUs, summing to 57 s.", "Its runs, timed or not, include those on the perfect crystal, and the semilocal search for the defect's structures."]}}